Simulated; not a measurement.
{"material": "P4/mmm SrNb₄O₆(001) on P6/mmm SrAg₅(0001)", "family": "joints between two conductors", "design": {"substrate": "SrAg5", "film": "SrNb4O6", "fit": 1}, "method": "One abrupt interface between two stoichiometric slabs in vacuum, at 0 K, with the film strained to the substrate. Indices are on the axes of each space group's standard setting. Each crystal was relaxed beforehand in r²SCAN+rVV10 in VASP. The learned potential PET-MAD ranked its faces and endings, and with D3 chose the arrangement, and but for magnetic metals and some other magnets set the film's thinning and inner displacements and each slab's far face, which DFT holds as they are. r²SCAN+rVV10 in our DFT code (PAW, 480 eV, dipole correction) relaxed up to 6 Å on each side of the interface, and the same atoms of each slab alone, for up to three pairs of endings. The values are those of the pair with the highest work of separation less the cost of its two cuts, which is the potential's less what the bare slabs gain in DFT.", "check_against_measurements": {"summary": "The works were compared with published values for 30 pairs. The 6 pairs of solid elements, whose values rest on estimated surface energies, were 0.27 J/m² off (root mean square), but the 24 of a metal on a carbide, nitride or boride, mostly measured as liquid drops and then raised by 28% (the median by which the solid metals' calculated surface energies exceed their liquids' measured surface tensions), were 1.3 J/m² too high on average, and their differences hardly beat predicting none (1.15 against 1.26 J/m²). The work functions of 41 faces, nearly all of elements, were 0.31 eV off, and 0.11 eV too low on average. Works between other compounds, and the distance, are unchecked. About a fifth of the library was added after this comparison: most of its magnets, ordered alloys and semimetals, every crystal of over 24 atoms, and those with Pr, Nd or a noble gas.", "properties": {"work of separation": {"bar": "missed, with an error in a change of 1.18 J/m², against a bar of 0.45 and 1.44 for predicting no change", "least_change_taken_as_resolved": "1.45 J/m²"}, "contact potential": {"bar": "missed, with an error in a change of 0.41 eV, against a bar of 0.30 and 0.82 for predicting no change", "least_change_taken_as_resolved": "0.45 eV"}}}, "warnings": ["Nothing tests how far the two crystals would react in time, or whether this interface could be grown. Other faces, endings or oxygen contents can give very different values."], "caution": "Some of these results are doubtful; see the notes after them.", "substrate": {"formula": "SrAg5", "space_group": "P6/mmm", "lattice_lengths_A": [5.697, 5.697, 4.548], "face": "(0001)", "cells_in_the_ending": 1, "outer_planes_before_relaxing": "SrAg₂, Ag₃ at 2.3 Å", "on_the_relaxed_bare_face": "each element's outermost atom lies at a depth of 0.0 Å for Ag and 0.3 Å for Sr", "bare_work_function_eV": 3.71}, "film": {"formula": "SrNb4O6", "space_group": "P4/mmm", "lattice_lengths_A": [4.162, 4.162, 16.19], "face": "(001)", "cells_in_the_ending": 1, "outer_planes_before_relaxing": "NbO₂, Nb₂O at 2.2 Å", "on_the_relaxed_bare_face": "each element's outermost atom lies at a depth of 0.0 Å for O, 0.1 Å for Nb and 10.2 Å for Sr", "note": "The lattice lengths are the unstrained crystal's, and the bare levels the strained film's.", "bare_work_function_eV": 2.88}, "fit": "5 cells of SrNb₄O₆(001) on 3 of SrAg₅(0001), with [110] along [11-20], in 84.3 Å² and 164 atoms; the film is strained by +0.6% and −3.2% in the plane and +0.8% along its normal", "values": {"work_of_separation_J_per_m2": 1.18, "shortest_distance_across_A": 2.59, "contact_potential_eV": -0.83}, "standard_errors": {}, "definitions": {"work_of_separation_J_per_m2": "The energy to part the interface into two relaxed slabs, with the film still strained.", "shortest_distance_across_A": "The shortest distance between an atom of the substrate and one of the film.", "contact_potential_eV": "The film's work function less the substrate's, on the bare faces that join."}, "search": ["the learned potential PET-MAD, with D3's dispersion, relaxed 32 placings of 4 pairs of endings, and has a work of separation of 1.23 J/m² for this one", "SrAg₅ ends, before relaxing and in one cell of its face, in SrAg₂, Ag₃ at 2.3 Å", "SrNb₄O₆ ends, before relaxing and in one cell of its face, in NbO₂, Nb₂O at 2.2 Å"], "other_endings": ["in the same DFT with SrAg₅ ending in Ag₃, SrAg₂ at 2.3 Å and SrNb₄O₆ ending in SrO, NbO₂ at 2.0 Å, which ranks 0.12 J/m² behind: contact potential −2.35 eV and work of separation 1.05 J/m², with a bare work function of 4.18 eV for SrAg₅, a bare work function of 1.83 eV for SrNb₄O₆ and O–Ag nearest across (its joined cell's furthest atom, of O, moved 0.50 Å)", "in the same DFT with SrAg₅ ending in Ag₃, SrAg₂ at 2.3 Å, which ranks 0.15 J/m² behind: contact potential −1.30 eV and work of separation 1.03 J/m², with a bare work function of 4.18 eV for SrAg₅ and O–Ag nearest across (its joined cell's furthest atom, of Ag, moved 0.24 Å)"], "bonding": "shortest distance across 2.59 Å (O–Sr, the film's atom first); contacts within 1.17 times their covalent radii and 0.7 Å of both atoms' shortest: O–Sr 7.1 per nm² at 2.59–2.75 Å, Nb–Ag 7.1 per nm² at 2.95–3.10 Å, Nb–Sr 3.6 per nm² at 3.27–3.35 Å", "structure": {"cell_A": [[5.697, 0.0, 0.0], [-2.848, 14.801, 0.0], [0.0, 0.0, 43.2]], "symbols": "Ag Ag Ag Sr Ag Ag Ag Ag Ag Sr Ag Ag Ag Ag Ag Sr Ag Ag Ag Ag Ag Sr Ag Ag Ag Ag Ag Sr Ag Ag Ag Ag Ag Sr Ag Ag Ag Ag Ag Sr Ag Ag Ag Ag Ag Sr Ag Ag Ag Ag Ag Sr Ag Ag Sr O Nb O O O Sr O O Nb Nb Nb O Nb O O O Nb Nb Nb O O Sr O Nb O O O Sr O O Nb Nb Nb O Nb O O O Nb Nb Nb O O Sr O Nb O O O Sr O O Nb Nb Nb O Nb O O O Nb Nb Nb O O Sr O Nb O O O Sr O O Nb Nb Nb O Nb O O O Nb Nb Nb O O Sr O Nb O O O Sr O O Nb Nb Nb O Nb O O O Nb Nb Nb O O", "substrate_atoms": 54, "positions_from_the_learned_potential_A": [[4.27, 2.47, 7.42], [-0.01, 4.94, 7.42], [1.42, 2.47, 7.42], [0.0, 0.0, 9.56], [0.0, 3.29, 9.68], [2.85, 1.65, 9.68], [4.27, 2.47, 11.94], [-0.0, 4.93, 11.94], [1.42, 2.47, 11.94], [2.83, 14.8, 14.17], [0.04, 3.28, 14.2], [2.79, 1.63, 14.21], [4.28, 2.38, 16.38], [0.01, 4.93, 16.44], [1.39, 2.5, 16.57], [0.14, 0.15, 18.63], [4.87, 3.57, 18.71], [2.87, 1.66, 18.74], [1.42, 7.4, 7.42], [2.84, 9.87, 7.42], [4.27, 7.4, 7.42], [2.85, 4.94, 9.56], [2.85, 8.23, 9.68], [0.0, 6.58, 9.68], [1.42, 7.4, 11.94], [2.85, 9.87, 11.94], [4.27, 7.4, 11.94], [2.87, 4.93, 14.24], [2.79, 8.24, 14.21], [0.04, 6.59, 14.2], [1.39, 7.36, 16.57], [2.85, 9.89, 16.5], [-1.42, 7.49, 16.38], [1.89, 4.93, 19.61], [2.87, 8.21, 18.74], [-0.8, 6.32, 18.71], [-1.43, 12.34, 7.42], [2.84, 0.0, 7.42], [1.42, 12.34, 7.42], [0.0, 9.87, 9.56], [0.0, 13.16, 9.68], [2.85, 11.52, 9.68], [-1.42, 12.33, 11.94], [-0.0, 14.8, 11.94], [1.42, 12.33, 11.94], [-0.02, 9.87, 14.16], [0.01, 13.14, 14.22], [2.86, 11.53, 14.22], [-1.35, 12.32, 16.51], [0.0, 14.78, 16.5], [1.5, 12.35, 16.52], [0.14, 9.72, 18.64], [0.21, 13.12, 18.82], [3.06, 11.56, 18.82], [-1.16, 7.9, 35.47], [1.66, 7.87, 35.78], [1.68, 7.89, 33.82], [0.25, 6.4, 33.82], [0.26, 9.37, 33.82], [1.67, 7.88, 31.86], [-1.17, 7.9, 31.65], [0.25, 6.41, 29.89], [0.26, 9.37, 29.9], [1.68, 7.89, 29.73], [0.25, 6.41, 27.76], [0.25, 9.37, 27.76], [-1.17, 7.89, 27.67], [1.67, 7.89, 25.62], [0.25, 6.41, 25.61], [0.25, 9.37, 25.6], [-1.16, 7.89, 23.59], [0.26, 6.4, 23.43], [0.25, 9.37, 23.38], [1.7, 7.93, 21.44], [0.34, 6.37, 21.33], [0.24, 9.4, 21.26], [-1.16, 13.82, 35.47], [1.66, 13.79, 35.78], [1.68, 13.81, 33.82], [0.25, 12.32, 33.82], [3.11, 0.49, 33.82], [1.67, 13.8, 31.86], [-1.17, 13.82, 31.65], [0.25, 12.33, 29.89], [3.1, 0.49, 29.9], [1.68, 13.81, 29.73], [0.25, 12.33, 27.76], [3.1, 0.49, 27.76], [-1.17, 13.81, 27.67], [1.68, 13.82, 25.62], [0.25, 12.33, 25.64], [3.1, 0.49, 25.63], [-1.19, 13.81, 23.62], [0.23, 12.33, 23.48], [3.09, 0.48, 23.46], [1.61, 13.77, 21.48], [0.19, 12.33, 21.41], [3.1, 0.48, 21.4], [1.69, 10.86, 35.47], [-1.19, 10.83, 35.78], [-1.17, 10.85, 33.82], [3.1, 9.36, 33.82], [3.11, 12.33, 33.82], [-1.18, 10.84, 31.86], [1.68, 10.86, 31.65], [3.1, 9.37, 29.89], [3.1, 12.33, 29.9], [-1.17, 10.85, 29.73], [3.1, 9.37, 27.76], [3.1, 12.33, 27.76], [1.68, 10.85, 27.67], [-1.17, 10.84, 25.62], [3.1, 9.37, 25.63], [3.1, 12.33, 25.64], [1.66, 10.84, 23.62], [3.09, 9.37, 23.46], [3.08, 12.33, 23.48], [-1.24, 10.89, 21.48], [3.09, 9.39, 21.41], [3.04, 12.34, 21.41], [1.69, 4.94, 35.47], [4.51, 4.91, 35.78], [4.53, 4.93, 33.82], [3.1, 3.44, 33.82], [3.11, 6.41, 33.82], [4.52, 4.91, 31.86], [1.68, 4.94, 31.65], [3.1, 3.45, 29.89], [3.1, 6.41, 29.9], [4.53, 4.93, 29.73], [3.1, 3.45, 27.76], [3.1, 6.41, 27.76], [1.68, 4.93, 27.67], [4.53, 4.93, 25.58], [3.1, 3.45, 25.62], [3.1, 6.41, 25.62], [1.69, 4.93, 23.6], [3.12, 3.46, 23.45], [3.13, 6.4, 23.45], [4.59, 4.93, 21.46], [3.09, 3.5, 21.38], [3.09, 6.36, 21.38], [4.54, 1.98, 35.47], [1.66, 1.95, 35.78], [1.68, 1.97, 33.82], [0.25, 0.48, 33.82], [0.26, 3.45, 33.82], [1.67, 1.95, 31.86], [4.53, 1.98, 31.65], [0.25, 0.49, 29.89], [0.26, 3.45, 29.9], [1.68, 1.97, 29.73], [0.25, 0.49, 27.76], [0.25, 3.45, 27.76], [4.53, 1.97, 27.67], [1.67, 1.97, 25.61], [0.24, 0.49, 25.6], [0.25, 3.45, 25.61], [4.53, 1.96, 23.59], [0.24, 0.49, 23.38], [0.26, 3.45, 23.43], [1.7, 1.93, 21.44], [0.23, 0.46, 21.26], [0.35, 3.49, 21.33]], "relaxed_positions_A": [[4.27, 2.47, 7.42], [-0.01, 4.94, 7.42], [1.42, 2.47, 7.42], [0.0, 0.0, 9.56], [0.0, 3.29, 9.68], [2.85, 1.65, 9.68], [4.27, 2.47, 11.94], [0.0, 4.93, 11.94], [1.42, 2.47, 11.94], [2.84, 14.8, 14.2], [0.02, 3.28, 14.2], [2.8, 1.64, 14.21], [4.28, 2.38, 16.39], [0.0, 4.93, 16.44], [1.38, 2.5, 16.55], [0.12, 0.16, 18.67], [4.89, 3.56, 18.73], [2.84, 1.7, 18.74], [1.42, 7.4, 7.42], [2.84, 9.87, 7.42], [4.27, 7.4, 7.42], [2.85, 4.94, 9.56], [2.85, 8.23, 9.68], [0.0, 6.58, 9.68], [1.42, 7.4, 11.94], [2.85, 9.87, 11.94], [4.27, 7.4, 11.94], [2.86, 4.93, 14.28], [2.79, 8.23, 14.22], [0.03, 6.59, 14.2], [1.38, 7.37, 16.55], [2.85, 9.89, 16.51], [-1.42, 7.49, 16.39], [1.9, 4.93, 19.63], [2.84, 8.17, 18.74], [-0.8, 6.32, 18.73], [-1.43, 12.34, 7.42], [2.84, 0.0, 7.42], [1.42, 12.34, 7.42], [0.0, 9.87, 9.56], [0.0, 13.16, 9.68], [2.85, 11.52, 9.68], [-1.42, 12.33, 11.94], [0.0, 14.8, 11.94], [1.42, 12.33, 11.94], [-0.01, 9.87, 14.2], [0.01, 13.14, 14.23], [2.86, 11.53, 14.23], [-1.36, 12.32, 16.52], [-0.0, 14.78, 16.51], [1.49, 12.35, 16.53], [0.12, 9.71, 18.67], [0.19, 13.11, 18.83], [3.05, 11.56, 18.83], [-1.15, 7.9, 35.49], [1.67, 7.87, 35.8], [1.69, 7.89, 33.84], [0.26, 6.4, 33.85], [0.27, 9.37, 33.84], [1.68, 7.88, 31.88], [-1.16, 7.9, 31.67], [0.26, 6.41, 29.92], [0.27, 9.37, 29.92], [1.69, 7.89, 29.75], [0.26, 6.41, 27.78], [0.26, 9.37, 27.79], [-1.16, 7.89, 27.7], [1.68, 7.89, 25.66], [0.27, 6.41, 25.64], [0.26, 9.37, 25.63], [-1.15, 7.89, 23.61], [0.28, 6.41, 23.47], [0.26, 9.37, 23.43], [1.72, 7.93, 21.45], [0.36, 6.37, 21.39], [0.25, 9.4, 21.32], [-1.15, 13.82, 35.49], [1.67, 13.79, 35.8], [1.69, 13.81, 33.84], [0.26, 12.32, 33.85], [3.12, 0.49, 33.84], [1.68, 13.8, 31.88], [-1.16, 13.82, 31.67], [0.26, 12.33, 29.92], [3.11, 0.49, 29.92], [1.69, 13.81, 29.75], [0.26, 12.33, 27.78], [3.11, 0.49, 27.79], [-1.16, 13.81, 27.7], [1.69, 13.82, 25.66], [0.26, 12.33, 25.67], [3.11, 0.49, 25.66], [-1.18, 13.82, 23.64], [0.25, 12.33, 23.52], [3.11, 0.49, 23.5], [1.62, 13.77, 21.49], [0.22, 12.32, 21.47], [3.12, 0.48, 21.45], [1.7, 10.86, 35.49], [-1.18, 10.83, 35.8], [-1.16, 10.85, 33.84], [3.11, 9.36, 33.85], [3.12, 12.33, 33.84], [-1.17, 10.84, 31.88], [1.69, 10.86, 31.67], [3.11, 9.37, 29.92], [3.11, 12.33, 29.92], [-1.16, 10.85, 29.75], [3.11, 9.37, 27.78], [3.11, 12.33, 27.79], [1.69, 10.85, 27.7], [-1.16, 10.84, 25.66], [3.11, 9.37, 25.66], [3.11, 12.33, 25.67], [1.67, 10.84, 23.64], [3.11, 9.37, 23.5], [3.1, 12.33, 23.52], [-1.23, 10.89, 21.49], [3.12, 9.38, 21.45], [3.07, 12.34, 21.47], [1.7, 4.94, 35.49], [4.52, 4.91, 35.8], [4.54, 4.93, 33.84], [3.11, 3.44, 33.85], [3.12, 6.41, 33.84], [4.53, 4.92, 31.88], [1.69, 4.94, 31.67], [3.11, 3.45, 29.92], [3.11, 6.41, 29.92], [4.54, 4.93, 29.75], [3.11, 3.45, 27.78], [3.11, 6.41, 27.79], [1.69, 4.93, 27.7], [4.54, 4.93, 25.65], [3.11, 3.45, 25.65], [3.11, 6.41, 25.66], [1.7, 4.93, 23.64], [3.13, 3.45, 23.49], [3.13, 6.41, 23.49], [4.6, 4.93, 21.48], [3.09, 3.5, 21.43], [3.09, 6.36, 21.44], [4.55, 1.98, 35.49], [1.67, 1.95, 35.8], [1.69, 1.97, 33.84], [0.26, 0.48, 33.85], [0.27, 3.45, 33.84], [1.68, 1.96, 31.88], [4.54, 1.98, 31.67], [0.26, 0.49, 29.92], [0.27, 3.45, 29.92], [1.69, 1.97, 29.75], [0.26, 0.49, 27.78], [0.26, 3.45, 27.79], [4.54, 1.97, 27.7], [1.68, 1.97, 25.66], [0.26, 0.49, 25.63], [0.27, 3.45, 25.65], [4.55, 1.97, 23.61], [0.26, 0.49, 23.42], [0.28, 3.45, 23.48], [1.72, 1.93, 21.45], [0.25, 0.46, 21.32], [0.36, 3.49, 21.39]], "largest_force_eV_per_A": 0.063}, "notes_on_the_results": {"warnings": ["The joined cell has rearranged, moving an atom of Sr in SrAg₅ by 1.3 Å, and another search could end elsewhere."]}, "run_times": ["structure search with the learned potential PET-MAD and D3 (164 atoms): 247 s on 16 vCPUs (Intel Xeon).", "r²SCAN+rVV10 relaxation of a slab in our DFT code, 6 runs (110 to 164 atoms): 601 to 7,304 s each on 16 vCPUs (AMD EPYC, Intel Xeon).", "r²SCAN+rVV10 single point of a slab in our DFT code, 4 runs (110 to 164 atoms): 478 to 2,083 s each on 16 vCPUs (AMD EPYC, Intel Xeon).", "r²SCAN+rVV10 relaxation of a slab in our DFT code, 3 runs (54 to 164 atoms): 27 to 573 s each on 16 vCPUs (AMD EPYC).", "r²SCAN+rVV10 single point of a slab in our DFT code, 3 runs (54 to 164 atoms): 53 to 320 s each on 16 vCPUs (AMD EPYC, Intel Xeon)."]}